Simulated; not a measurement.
{"material": "amorphous SiO₂/largely crystalline HfO₂ with an oxide layer of 50% Al and 50% Ge", "family": "dipole layers between amorphous silica and largely crystalline hafnia", "design": {"dopant": "Ge", "codopant": "Al", "share": 50}, "added_cations_1e14_per_cm2": {"Al": 3.63, "Ge": 3.63}, "method": "Learned potentials made this structure. NEP89 quenched the two films, and PET-MAD relaxed them, and then, with every mass set to 25 u, melted the middle of the stack at 5000 K, held it at 3200 K for 4.5 ps, cooled it to 1400 K in 9 ps and then to 100 K, and relaxed it. r²SCAN at 500 eV (PAW, Γ point, dipole correction) then relaxed it for up to 12 steps, towards 0.12 eV/Å. Atoms tagged 0 stayed where the potentials put them, and those tagged 2 moved as one body. The undoped stacks' and crystalline oxides' values were calculated beforehand in the DFT code, with the same PAW files. A threshold shift is the vacuum step of a blank, which is the same stack with a layer of HfO₂, less this stack's.", "check_against_measurements": "This method missed its check: for six elements, differences between mean shifts were 0.32 V off, where 0.25 was allowed and predicting no change gives 0.44. That supports a large change's direction, and not its size. The other quantities are unchecked. Measured with Al alone, in other stacks: +40 mV for each 10¹⁴/cm² (Suarez-Segovia et al., IEEE Electron Device Letters), and +0.12 V for 0.56 nm of its oxide (Zheng et al., IEEE Transactions on Electron Devices, 2022). No measured shift was compared for Ge.", "limits": "There is no silicon channel, gate metal or fixed charge, and the layer was put at the interface by hand. The potentials have no explicit long-range electrostatics. PET-MAD's energies favour large dipoles more than r²SCAN's do, so it probably exaggerates differences between layers. The slab's free faces can set its gap. The melt's height is fixed by an assumed volume for each oxide, which the added thickness mostly repeats.", "note": "This is one small glass. Its step scatters from glass to glass by 0.6 to 1.2 V, depending on the layer, so only the mean of many is a prediction. A state's shares are as the DFT code divides it among the atoms, and another division would give other shares.", "zero_of_the_shifts": "The blank only adds HfO₂ to HfO₂, which should shift nothing, yet its vacuum step lies 0.26 ± 0.05 V from that of the stack with no layer, for an unknown cause. So the zero of these shifts is unsure by about that much, and those from the blank were mostly more negative than the measured ones.", "threshold_shift_of_all_cells_V": {"mean": 0.237, "standard_error": 0.084, "cells": 124, "mean_from_the_stack_with_no_layer": 0.502}, "r2SCAN": {"vacuum_step_hafnia_less_silica_eV": -1.833, "slab_gap_eV": 4.218, "highest_filled_state_shares": {"O": 0.95, "Si": 0.01, "Hf": 0.02, "Al": 0.02, "Ge": 0.0}, "lowest_empty_state_shares": {"O": 0.41, "Si": 0.0, "Hf": 0.56, "Al": 0.0, "Ge": 0.03}, "threshold_shift_V": 0.415, "largest_force_left_eV_per_angstrom": 0.082, "dopants": {"Al": {"effective_coordination_number": 4.47, "oxygen_bond_angstrom": 1.827, "share_of_its_oxygens_on_Si": 0.53, "share_of_its_oxygens_on_Hf": 0.4}, "Ge": {"effective_coordination_number": 4.33, "oxygen_bond_angstrom": 1.805, "share_of_its_oxygens_on_Si": 0.29, "share_of_its_oxygens_on_Hf": 0.59}}, "Si_O_Si_bridges": 40, "oxygens_on_one_Si": 16, "O_O_bonds": 0}, "structure_from_the_learned_potentials": {"cell_angstrom": [10.5, 10.5, 29.0], "elements": "O O O O O O Si O O O O O Si Si O O Si O O Si O O Si Si O O O Si O Si Si O O O O O Si O O O Si O O Si Si Si O Si Si Si Si Si O O Si Si O O O O O Si O O Si O O O O O O O Hf O Hf Hf O Hf Hf Hf O Hf O O O O O O O Hf Hf O Hf Hf O O O O Hf O O O Hf O O O O Hf O O O O O Hf O O O Hf Hf Hf O Hf O O O Hf Hf O O O O O O O O O O Hf Hf O O O Hf O O O O Al O O O O Ge O O Ge Ge Al O O O O Ge O Al Al", "tags": "1101110100001111010000111111010101100110101000101111100111111001100000012111212122221221212121112122112121121112211121111222212211221222212111221111111111111111111111", "positions_angstrom": [[6.722, 2.748, 11.647], [2.408, 9.81, 13.522], [5.738, 10.232, 6.372], [5.543, 7.162, 13.603], [3.347, 5.931, 13.802], [4.954, 1.855, 10.07], [6.43, 6.566, 7.6], [1.384, 7.898, 11.947], [1.25, 0.537, 7.485], [0.655, 1.933, 5.364], [3.642, 8.702, 6.81], [6.142, 5.999, 9.122], [6.37, 3.184, 13.143], [5.173, 6.924, 10.088], [10.046, 1.393, 9.185], [5.37, 9.873, 12.747], [0.728, 7.141, 8.001], [2.291, 1.96, 9.458], [9.621, 7.134, 5.454], [8.644, 1.46, 8.339], [10.139, 5.967, 7.758], [3.02, 0.403, 5.692], [4.688, 5.948, 12.922], [10.278, 2.712, 16.261], [2.9, 1.849, 12.804], [6.893, 0.159, 10.796], [9.41, 6.905, 11.586], [2.359, 0.39, 12.28], [0.461, 9.756, 5.259], [6.45, 9.357, 11.682], [0.999, 1.764, 8.521], [4.535, 6.108, 11.328], [2.16, 6.698, 7.348], [0.747, 7.369, 9.582], [7.345, 0.543, 15.008], [4.944, 6.432, 6.885], [1.363, 0.512, 5.868], [7.564, 2.257, 9.281], [8.828, 0.823, 12.792], [7.773, 0.113, 8.113], [3.629, 1.035, 9.667], [8.379, 9.39, 5.942], [5.275, 2.187, 13.823], [7.14, 9.61, 6.999], [4.124, 10.233, 6.749], [3.674, 7.267, 7.52], [10.468, 6.72, 14.027], [10.28, 2.947, 6.349], [0.113, 7.86, 10.967], [8.414, 1.471, 14.249], [9.915, 10.25, 12.259], [6.541, 1.715, 10.428], [8.718, 4.242, 19.901], [0.056, 8.493, 7.405], [9.87, 8.713, 5.952], [3.711, 2.249, 14.125], [0.777, 0.598, 12.062], [9.839, 9.341, 10.9], [5.658, 4.635, 13.177], [7.734, 2.944, 13.991], [10.064, 4.092, 15.445], [9.252, 5.818, 6.402], [8.962, 2.128, 6.887], [5.984, 8.2, 10.653], [6.47, 6.705, 14.889], [9.746, 4.379, 5.758], [3.961, 7.389, 9.116], [6.796, 8.162, 7.663], [7.65, 5.815, 6.807], [4.055, 0.388, 8.243], [0.745, 3.134, 7.665], [3.162, 0.048, 10.896], [5.286, 6.666, 22.211], [5.21, 4.253, 19.608], [6.086, 9.564, 14.602], [5.355, 5.724, 18.133], [5.285, 2.782, 23.684], [7.084, 8.27, 19.621], [3.536, 4.078, 23.314], [2.126, 0.503, 18.556], [1.786, 2.783, 23.686], [7.037, 9.329, 23.312], [0.036, 0.299, 21.926], [7.036, 2.828, 21.73], [3.529, 4.562, 17.302], [5.288, 8.034, 23.682], [5.286, 10.474, 23.736], [3.638, 7.003, 18.106], [3.534, 2.827, 21.729], [1.848, 5.886, 18.289], [3.536, 9.329, 23.312], [6.775, 1.568, 18.205], [7.034, 4.078, 23.314], [10.396, 3.194, 19.542], [6.845, 9.7, 18.121], [0.695, 7.845, 17.945], [3.536, 0.3, 21.922], [9.333, 6.484, 16.591], [8.784, 6.664, 22.212], [0.039, 8.079, 21.726], [3.35, 3.626, 14.965], [8.782, 1.72, 20.012], [0.036, 9.326, 23.313], [1.73, 1.847, 20.046], [3.537, 5.551, 21.925], [2.049, 9.519, 19.941], [5.21, 1.646, 20.088], [1.786, 6.664, 22.21], [0.157, 0.019, 18.735], [8.736, 9.481, 19.762], [7.588, 8.734, 12.747], [8.786, 8.033, 23.683], [8.786, 10.475, 23.741], [7.032, 3.074, 19.55], [0.029, 4.874, 18.282], [5.309, 6.903, 20.042], [0.037, 2.826, 21.732], [8.642, 0.367, 18.215], [0.151, 8.673, 19.749], [3.54, 3.166, 19.705], [3.514, 2.031, 18.05], [5.287, 1.415, 22.211], [3.537, 8.078, 21.727], [1.786, 5.224, 23.737], [5.286, 5.224, 23.739], [8.638, 5.708, 18.324], [1.786, 1.414, 22.214], [8.787, 2.784, 23.687], [6.964, 6.955, 18.101], [7.064, 4.439, 17.97], [8.782, 5.224, 23.74], [7.034, 5.55, 21.924], [1.773, 6.994, 20.059], [7.04, 8.079, 21.726], [1.786, 8.033, 23.681], [7.038, 0.302, 21.924], [1.787, 10.474, 23.739], [3.72, 8.338, 19.656], [0.035, 4.078, 23.316], [5.444, 9.468, 20.159], [1.958, 4.333, 19.627], [8.891, 6.984, 19.942], [8.788, 1.416, 22.215], [0.034, 5.551, 21.926], [1.706, 5.783, 16.11], [3.266, 1.311, 15.375], [4.426, 9.435, 15.539], [3.454, 5.365, 15.48], [9.476, 2.388, 17.68], [1.283, 2.6, 16.846], [9.762, 1.625, 15.167], [1.7, 10.313, 16.693], [10.495, 5.776, 15.526], [10.018, 9.07, 13.463], [7.867, 6.217, 14.106], [8.839, 7.413, 13.178], [0.443, 9.019, 16.615], [2.834, 9.996, 15.297], [9.352, 9.653, 16.675], [5.383, 5.841, 15.869], [1.517, 8.41, 15.331], [6.921, 8.066, 15.574], [5.553, 0.282, 18.849], [3.978, 10.046, 18.339], [2.987, 2.832, 16.57], [1.151, 8.218, 13.621]]}, "structure_after_r2SCAN": {"cell_angstrom": [10.5, 10.5, 29.0], "elements": "O O O O O O Si O O O O O Si Si O O Si O O Si O O Si Si O O O Si O Si Si O O O O O Si O O O Si O O Si Si Si O Si Si Si Si Si O O Si Si O O O O O Si O O Si O O O O O O O Hf O Hf Hf O Hf Hf Hf O Hf O O O O O O O Hf Hf O Hf Hf O O O O Hf O O O Hf O O O O Hf O O O O O Hf O O O Hf Hf Hf O Hf O O O Hf Hf O O O O O O O O O O Hf Hf O O O Hf O O O O Al O O O O Ge O O Ge Ge Al O O O O Ge O Al Al", "tags": "1101110100001111010000111111010101100110101000101111100111111001100000012111212122221221212121112122112121121112211121111222212211221222212111221111111111111111111111", "positions_angstrom": [[6.865, 2.801, 11.608], [2.658, 9.87, 13.539], [5.738, 10.232, 6.372], [5.841, 7.216, 13.603], [3.644, 6.009, 13.871], [5.012, 1.897, 10.055], [6.43, 6.566, 7.6], [1.603, 8.012, 11.917], [1.25, 0.537, 7.485], [0.655, 1.933, 5.364], [3.642, 8.702, 6.81], [6.142, 5.999, 9.122], [6.619, 3.247, 13.115], [5.217, 6.98, 10.077], [10.048, 1.389, 9.186], [5.566, 9.918, 12.762], [0.728, 7.141, 8.001], [2.306, 1.95, 9.452], [9.621, 7.134, 5.454], [8.644, 1.46, 8.339], [10.139, 5.967, 7.758], [3.02, 0.403, 5.692], [4.949, 6.016, 12.943], [10.639, 2.786, 16.271], [3.13, 1.908, 12.837], [7.004, 0.219, 10.786], [9.641, 6.963, 11.599], [2.566, 0.457, 12.312], [0.461, 9.756, 5.259], [6.601, 9.39, 11.654], [0.999, 1.764, 8.521], [4.673, 6.183, 11.371], [2.16, 6.698, 7.348], [0.843, 7.393, 9.567], [7.609, 0.647, 15.035], [4.944, 6.432, 6.885], [1.363, 0.512, 5.868], [7.574, 2.3, 9.229], [9.048, 0.883, 12.823], [7.773, 0.113, 8.113], [3.68, 1.073, 9.653], [8.379, 9.39, 5.942], [5.55, 2.232, 13.807], [7.14, 9.61, 6.999], [4.124, 10.233, 6.749], [3.674, 7.267, 7.52], [10.792, 6.762, 14.004], [10.28, 2.947, 6.349], [0.313, 7.934, 10.966], [8.673, 1.572, 14.268], [10.122, 10.309, 12.285], [6.6, 1.76, 10.411], [9.192, 4.331, 19.915], [0.056, 8.493, 7.405], [9.87, 8.713, 5.952], [3.994, 2.296, 14.128], [0.981, 0.664, 12.135], [10.046, 9.42, 10.92], [5.916, 4.702, 13.169], [7.997, 3.033, 13.946], [10.472, 4.176, 15.465], [9.252, 5.818, 6.402], [8.962, 2.128, 6.887], [6.058, 8.261, 10.62], [6.793, 6.784, 14.881], [9.746, 4.379, 5.758], [3.961, 7.389, 9.116], [6.796, 8.162, 7.663], [7.65, 5.815, 6.807], [4.055, 0.388, 8.243], [0.745, 3.134, 7.665], [3.3, 0.092, 10.909], [5.774, 6.766, 22.23], [5.664, 4.328, 19.59], [6.384, 9.642, 14.574], [5.817, 5.81, 18.137], [5.773, 2.882, 23.703], [7.55, 8.35, 19.642], [4.023, 4.178, 23.333], [2.574, 0.569, 18.561], [2.274, 2.883, 23.705], [7.525, 9.429, 23.33], [0.524, 0.399, 21.944], [7.523, 2.928, 21.748], [3.914, 4.627, 17.302], [5.776, 8.134, 23.701], [5.773, 10.575, 23.755], [4.095, 7.07, 18.134], [4.021, 2.928, 21.748], [2.294, 5.965, 18.313], [4.024, 9.429, 23.33], [7.235, 1.646, 18.246], [7.521, 4.178, 23.333], [10.867, 3.28, 19.558], [7.299, 9.777, 18.159], [1.116, 7.911, 17.987], [4.024, 0.4, 21.941], [9.765, 6.585, 16.6], [9.271, 6.765, 22.231], [0.527, 8.179, 21.744], [3.677, 3.678, 14.977], [9.257, 1.815, 20.044], [0.524, 9.426, 23.332], [2.219, 1.921, 20.066], [4.025, 5.651, 21.944], [2.511, 9.6, 19.954], [5.659, 1.731, 20.109], [2.273, 6.764, 22.228], [0.604, 0.121, 18.779], [9.192, 9.57, 19.802], [7.796, 8.784, 12.681], [9.274, 8.134, 23.702], [9.273, 10.575, 23.76], [7.508, 3.172, 19.559], [0.489, 4.941, 18.29], [5.783, 6.991, 20.058], [0.524, 2.926, 21.751], [9.094, 0.453, 18.257], [0.608, 8.771, 19.781], [3.996, 3.239, 19.712], [3.935, 2.11, 18.046], [5.775, 1.515, 22.23], [4.025, 8.178, 21.746], [2.273, 5.324, 23.756], [5.773, 5.324, 23.757], [9.105, 5.799, 18.34], [2.273, 1.515, 22.232], [9.275, 2.884, 23.705], [7.42, 7.034, 18.117], [7.54, 4.525, 17.981], [9.27, 5.324, 23.759], [7.522, 5.651, 21.943], [2.255, 7.081, 20.082], [7.527, 8.179, 21.745], [2.273, 8.133, 23.7], [7.526, 0.403, 21.942], [2.274, 10.574, 23.758], [4.18, 8.419, 19.677], [0.522, 4.178, 23.334], [5.91, 9.55, 20.204], [2.423, 4.417, 19.654], [9.362, 7.073, 19.961], [9.275, 1.516, 22.234], [0.521, 5.651, 21.945], [2.092, 5.873, 16.142], [3.599, 1.346, 15.381], [4.746, 9.441, 15.534], [3.809, 5.417, 15.521], [9.872, 2.488, 17.711], [1.652, 2.612, 16.842], [10.027, 1.736, 15.182], [2.111, 10.309, 16.733], [10.901, 5.862, 15.517], [10.233, 9.11, 13.484], [8.171, 6.273, 14.1], [9.098, 7.49, 13.179], [0.823, 9.051, 16.639], [3.167, 10.027, 15.286], [9.762, 9.748, 16.722], [5.761, 5.909, 15.887], [1.819, 8.45, 15.312], [7.26, 8.155, 15.536], [6.016, 0.358, 18.89], [4.442, 10.132, 18.368], [3.355, 2.886, 16.58], [1.406, 8.275, 13.607]]}, "run_times": ["melt and quench of 2 cells with the learned potential PET-MAD, 64 runs (166 atoms): 2,075 to 5,449 s each on 4 vCPUs (AMD EPYC, Intel Xeon).", "r²SCAN relaxation, 128 runs (166 atoms): 101 to 726 s each on 16 vCPUs (AMD EPYC, Intel Xeon).", "HSE06 single point, 4 runs (166 atoms): 355 to 490 s each on 16 vCPUs (AMD EPYC)."]}